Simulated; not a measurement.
{"series": "recombinative desorption, as the cover of the other sites changes (reaction: Cl* + H* → HCl(g); crystal: Ge; face: (001)-2×1; a guest atom: with one Sn atom as the first atom's partner in its dimer; at neighbouring atoms of two dimers in one row (Ge–Cl and Ge–H))", "what_changes": "the cover of the other sites", "about": "These values are gathered from the members' own records, and the series may have further members that aren't given here. A pair of members is compared in the methods that have both. The methods disagree on it if two put it in opposite orders, each by more than any stated margin, and it's otherwise too close to tell if one is within that margin. Signs are counted likewise. A percentage is null where the mean size is within the margin. Agreement between methods doesn't show that they're right.", "quantities": [{"quantity": "the largest rise on the whole way from the reactants to the products, any desorption included, in eV", "methods_and_checks": ["Plane-wave PAW DFT on slabs in the DFT code, with no zero-point terms. A learned potential proposed the structures, r²SCAN+rVV10 converged them, and any other method is a single point on those. This sort of step missed our check against measurements. Against 6 measured barriers to the desorption of H₂ from Si, Ge and diamond, and of HCl and HBr from Ge, with zero-point terms added and the lowest of our mechanisms for each, r²SCAN+rVV10 was off by 0.33 eV on average (15% of their mean size), and too high in 4. On the same structures the error was 0.34 eV (15%) in HSE06-D3(BJ), 0.43 eV (19%) in rev-vdW-DF2, 0.49 eV (21%) in RPBE. Of 8 differences over 0.3 eV between those cases, r²SCAN+rVV10 had the right sign in 8, and was off by 0.63 eV (39%) on average. Most of the references rest on desorption peaks with an assumed prefactor, and are uncertain by about 15%. The largest misses, on diamond, are each for one mechanism. RPBE has no dispersion term, so can put a state that dispersion binds, as it does a large adsorbed molecule, far too high. The methods' agreement is therefore also counted without it."], "members": [{"member": "H", "note": "No saddle was found.", "r²SCAN+rVV10": 2.29, "HSE06-D3(BJ)": 2.28, "rev-vdW-DF2": 1.85, "RPBE": 1.58}, {"member": "none", "r²SCAN+rVV10": 1.82, "HSE06-D3(BJ)": 1.75, "rev-vdW-DF2": 1.48, "RPBE": 1.21}], "agreement": {"margin": 0.03, "all methods but RPBE": {"on_each_member's_sign": {"agree": 2, "disagree": 0}, "on_each_pair's_order": {"agree": 1, "disagree": 0}}, "all methods": {"on_each_member's_sign": {"agree": 2, "disagree": 0}, "on_each_pair's_order": {"agree": 1, "disagree": 0}}, "HSE06-D3(BJ) against r²SCAN+rVV10": {"on_each_member's_sign": {"agree": 2, "disagree": 0}, "on_each_pair's_order": {"agree": 1, "disagree": 0}, "mean_difference": -0.04, "mean_absolute_difference_as_percent_of_the_mean_size": 1.9, "mean_absolute_difference_in_changes_between_members_as_percent_of_their_mean_size": 12.8}, "rev-vdW-DF2 against r²SCAN+rVV10": {"on_each_member's_sign": {"agree": 2, "disagree": 0}, "on_each_pair's_order": {"agree": 1, "disagree": 0}, "mean_difference": -0.39, "mean_absolute_difference_as_percent_of_the_mean_size": 19.0, "mean_absolute_difference_in_changes_between_members_as_percent_of_their_mean_size": 21.3}, "RPBE against r²SCAN+rVV10": {"on_each_member's_sign": {"agree": 2, "disagree": 0}, "on_each_pair's_order": {"agree": 1, "disagree": 0}, "mean_difference": -0.66, "mean_absolute_difference_as_percent_of_the_mean_size": 32.1, "mean_absolute_difference_in_changes_between_members_as_percent_of_their_mean_size": 21.3}}}, {"quantity": "the reaction energy, in eV", "methods_and_checks": ["Plane-wave PAW DFT on slabs in the DFT code, with no zero-point terms. A learned potential proposed the structures, r²SCAN+rVV10 converged them, and any other method is a single point on those. This sort of step missed our check against measurements. Against 6 measured barriers to the desorption of H₂ from Si, Ge and diamond, and of HCl and HBr from Ge, with zero-point terms added and the lowest of our mechanisms for each, r²SCAN+rVV10 was off by 0.33 eV on average (15% of their mean size), and too high in 4. On the same structures the error was 0.34 eV (15%) in HSE06-D3(BJ), 0.43 eV (19%) in rev-vdW-DF2, 0.49 eV (21%) in RPBE. Of 8 differences over 0.3 eV between those cases, r²SCAN+rVV10 had the right sign in 8, and was off by 0.63 eV (39%) on average. Most of the references rest on desorption peaks with an assumed prefactor, and are uncertain by about 15%. The largest misses, on diamond, are each for one mechanism. RPBE has no dispersion term, so can put a state that dispersion binds, as it does a large adsorbed molecule, far too high. The methods' agreement is therefore also counted without it."], "members": [{"member": "H", "r²SCAN+rVV10": 2.29, "HSE06-D3(BJ)": 2.28, "rev-vdW-DF2": 1.85, "RPBE": 1.58}, {"member": "none", "r²SCAN+rVV10": 1.82, "HSE06-D3(BJ)": 1.75, "rev-vdW-DF2": 1.48, "RPBE": 1.15}], "agreement": {"margin": 0.03, "all methods but RPBE": {"on_each_member's_sign": {"agree": 2, "disagree": 0}, "on_each_pair's_order": {"agree": 1, "disagree": 0}}, "all methods": {"on_each_member's_sign": {"agree": 2, "disagree": 0}, "on_each_pair's_order": {"agree": 1, "disagree": 0}}, "HSE06-D3(BJ) against r²SCAN+rVV10": {"on_each_member's_sign": {"agree": 2, "disagree": 0}, "on_each_pair's_order": {"agree": 1, "disagree": 0}, "mean_difference": -0.04, "mean_absolute_difference_as_percent_of_the_mean_size": 1.9, "mean_absolute_difference_in_changes_between_members_as_percent_of_their_mean_size": 12.8}, "rev-vdW-DF2 against r²SCAN+rVV10": {"on_each_member's_sign": {"agree": 2, "disagree": 0}, "on_each_pair's_order": {"agree": 1, "disagree": 0}, "mean_difference": -0.39, "mean_absolute_difference_as_percent_of_the_mean_size": 19.0, "mean_absolute_difference_in_changes_between_members_as_percent_of_their_mean_size": 21.3}, "RPBE against r²SCAN+rVV10": {"on_each_member's_sign": {"agree": 2, "disagree": 0}, "on_each_pair's_order": {"agree": 1, "disagree": 0}, "mean_difference": -0.69, "mean_absolute_difference_as_percent_of_the_mean_size": 33.6, "mean_absolute_difference_in_changes_between_members_as_percent_of_their_mean_size": 8.5}}}]}